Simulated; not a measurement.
{"formula": "Y2SnCl8", "space_group": "C2/m", "property": "refractive index and optical absorption", "method": {"name": "r²SCAN+rVV10 by independent particles, moved to HSE06's gap, without excitons, local fields, phonons or spin–orbit coupling", "program": "dft", "known_error": "In our tests on 54 crystals with direct gaps over 1.2 eV, it missed the refractive index measured below the gap by 3% on average, while Abbe numbers were about a quarter too high, and absorption near the edge was often only half the measured."}, "notes": ["Local fields would lower the index and the absorption most for light polarised perpendicular to its layers. In our tests on four layered semiconductors, that index less the one within the layers was 0.2 to 0.6 too high, so a large birefringence may be half the real one, and a small one many times too small or of the wrong sign.", "The onsets share the error of HSE06's gap. In our tests on 31 oxides and halides of Zn, Cd, Ga, In, Ge, Sn or Sb, HSE06's gap was nearly always narrower than the measured one, by 0.55 eV on average.", "Coordinates of k are in the reciprocal axes of the conventional cell.", "The remaining notes are on the crystal's structure and ground state.", "The gap of a halide in r²SCAN+rVV10 is typically 25 to 35% too narrow, by our tests."], "values": {"refractive_index_at_long_wavelengths": 1.99, "electronic_permittivity": 3.96, "refractive_index_at_589_nm": 2.05, "refractive_index_at_589_nm_by_polarisation": {"at 42° from c": 1.96, "along b": 2.08, "at 41° from a": 2.12}, "birefringence_at_long_wavelengths": 0.143, "birefringence_at_589_nm": 0.16, "abbe_number": 22, "onset_of_direct_absorption_at_1_per_μm_eV": 3.68, "onset_above_band_gap_eV": 0.22, "onset_of_direct_absorption_at_10_per_μm_eV": 4.56, "direct_absorption_at_589_nm_per_μm": 0, "efficiency_of_an_ideal_solar_cell_0.5_μm_thick_by_direct_absorption_percent": 0.5}, "structure": {"cell": {"a": 20.251, "b": 3.873, "c": 7.169, "beta": 89.38}, "sites": [["Y", "4i", 0.3378, 0, 0.6614], ["Sn", "2a", 0, 0, 0], ["Cl", "4i", 0.1122, 0, 0.5513], ["Cl", "4i", 0.1422, 0, 0.0575], ["Cl", "4i", 0.2622, 0, 0.3178], ["Cl", "4i", 0.4757, 0, 0.7293]], "relaxed_in": "r²SCAN+rVV10", "starting_structure": "a calculated one from the Alexandria database"}, "ground_state": {"method": "r²SCAN+rVV10", "program": "dft", "energy_above_hull_meV_per_atom": 57, "magnetic_order": "none"}, "notes_on_the_results": {"notes": ["Every transition is moved up by 0.68 eV, which makes the least direct gap 3.68 eV, as in HSE06. The band gap in HSE06 is 3.46 eV, and without phonons nothing is absorbed between the two.", "The transition across r²SCAN+rVV10's least direct gap, at a point near k = (0.5, 0, 0.17), is weak: its Kane energy 2|p|²/m is 0.25 eV, as a mean over polarisations. The first transition at that point whose mean Kane energy is 1 eV or more lies 1.71 eV higher.", "Some polarisation reaches 1 per μm at 3.68 eV, and at 4.24 eV all of them do, a spread of 0.56 eV. The first polarisation lies at 36° from c and the last along b, 90° apart.", "Up to 11 eV, the mean ε₂, smoothed by 0.1 eV, has peaks of 2.6 at 5.2 eV, 5.1 at 6.6 eV and 5.6 at 8.2 eV."]}, "run_times": {"this_property": ["HSE06 single point with band energies (11 atoms, 36 k-points, bands at 5 k-points): 18 s on 16 vCPUs (Intel Xeon).", "r²SCAN+rVV10 single point with independent-particle optics (11 atoms, 60 k-points, 30-point k-mesh for the optics, 108 bands, k·p interpolation between the k-points): 41 s on 4 vCPUs (Intel Xeon).", "r²SCAN+rVV10 single point with independent-particle optics (11 atoms, 60 k-points, 1 k-point for the optics, 33 empty bands): 29 s on 4 vCPUs (Intel Xeon).", "Together these used 9.5 vCPU-minutes."]}}